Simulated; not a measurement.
{"formula": "LaInWO6", "space_group": "P-31c", "property": "Seebeck coefficient against doping and temperature", "of": {"carriers": "holes"}, "method": {"name": "Boltzmann equation at a constant relaxation time, on r²SCAN's bands with spin–orbit coupling", "program": "The DFT code and BoltzTraP2 26.3.1", "known_error": "In our only tests with gaps over 1 eV in r²SCAN, on three oxides and TiCoSb, whose gaps reach 2.2 eV, it fell short of all 14 measured coefficients, typically by a third. Our checks add no k-points between the lines that a note describes, so a value can occasionally be off by several times what they show, above all where many bands cross near an edge, as in a supercell."}, "notes": ["Each mass is that of one parabolic band with as many holes and the same conductivity or Seebeck coefficient.", "The values without an axis are for grains of all orientations side by side.", "While one sign of carrier conducts, the coefficient depends on how the relaxation time changes with energy, and not on its length. The second set of values has scattering in proportion to the density of states, which in doped crystals missed measurements by more, nearly always falling short, and sometimes had the wrong sign.", "Doping only moves the Fermi level in the static crystal's bands, which is crude at 10²¹ per cm³. Phonon drag and polarons are left out, and whether the crystal can be so doped or so heated isn't calculated.", "The remaining notes are on the crystal's structure and ground state.", "In a wide-gap oxide of Ti, V, Nb, Ta, Mo or W, the gap in r²SCAN is typically 0 to 15% below the measured edge of absorption, by our tests."], "caution": "Some of these results are doubtful; see the notes after them.", "structure": {"cell": {"a": 5.408, "c": 10.158}, "sites": [["La", "2b", 0, 0, 0], ["In", "2c", "1/3", "2/3", 0.25], ["W", "2d", "2/3", "1/3", 0.25], ["O", "12i", 0.0318, 0.3835, 0.6419]], "relaxed_in": "r²SCAN", "starting_structure": "a calculated one from the Alexandria database"}, "values": {"net_doping_per_cm3": [1e+18, 1e+19, 1e+20, 1e+21], "seebeck_coefficient_microvolt_per_K": {"300 K": [748, 550, 354, 174], "600 K": [844, 646, 448, 254], "900 K": [890, 691, 493, 296]}, "seebeck_coefficient_with_scattering_by_density_of_states_microvolt_per_K": {"300 K": [656, 458, 263, 88], "600 K": [779, 581, 384, 195], "900 K": [854, 655, 458, 266]}, "seebeck_coefficient_by_axis_microvolt_per_K": {"a": {"300 K": [754, 556, 360, 178], "600 K": [850, 652, 454, 259], "900 K": [894, 695, 497, 300]}, "c": {"300 K": [741, 543, 347, 167], "600 K": [836, 637, 439, 245], "900 K": [883, 685, 487, 290]}}, "conductivity_over_relaxation_time_1e18_per_ohm_m_s": {"300 K": [0.0054, 0.053, 0.52, 4.4], "600 K": [0.0029, 0.029, 0.29, 2.7], "900 K": [0.0022, 0.022, 0.21, 2.1]}, "conductivity_over_relaxation_time_by_axis_1e18_per_ohm_m_s": {"a": {"300 K": [0.0045, 0.045, 0.44, 3.8], "600 K": [0.0026, 0.026, 0.26, 2.4], "900 K": [0.002, 0.02, 0.19, 1.9]}, "c": {"300 K": [0.007, 0.07, 0.69, 5.6], "600 K": [0.0036, 0.036, 0.36, 3.3], "900 K": [0.0026, 0.026, 0.26, 2.4]}}, "fermi_level_below_the_valence_band_top_eV": {"300 K": [-0.16, -0.1, -0.04, 0.03], "600 K": [-0.4, -0.28, -0.16, -0.04], "900 K": [-0.65, -0.47, -0.29, -0.11]}, "conductivity_mass_in_electron_masses": {"300 K": [5.3, 5.3, 5.4, 6.4], "600 K": [9.7, 9.7, 9.7, 10], "900 K": [13, 13, 13, 14]}, "seebeck_mass_in_electron_masses": {"300 K": [7.2, 7.2, 7.3, 7.6], "600 K": [7.6, 7.6, 7.6, 7.5], "900 K": [7.2, 7.2, 7.1, 7.1]}, "highest_power_factor_over_relaxation_time_1e10_W_per_m_K2_s": {"300 K": 13, "600 K": 17, "900 K": 18}, "doping_at_that_power_factor_per_cm3": {"300 K": 1e+21, "600 K": 1e+21, "900 K": 1e+21}, "seebeck_coefficient_at_that_power_factor_microvolt_per_K": {"300 K": 174, "600 K": 254, "900 K": 296}, "gap_of_these_bands_eV": 3.09}, "ground_state": {"method": "r²SCAN", "program": "dft", "energy_above_hull_meV_per_atom": 97, "magnetic_order": "none"}, "notes_on_the_results": {"notes": ["The holes are so heavy that they may hop rather than move in bands, which the calculation assumes.", "The bands have a gap of 3.09 eV, against a gap of 3.14 eV without spin–orbit coupling. r²SCAN puts empty f bands too low and filled ones too high, so these results would be unreliable if the narrow f bands of La lay near a band edge, which this calculation doesn't tell.", "Within 0.3 eV of their top, the valence bands have maxima at H (2 valleys), at Γ (one valley, 0.05 eV lower), at Γ (one valley, 0.07 eV lower), at A (one valley, shared by 2 bands, 0.12 eV lower) and further off at other points. Valleys with a barrier of under 15 meV between them count as one. Where two bands cross, the interpolation can make the crossing look like a valley.", "The sums count the calculated bands' states within 1.2 eV of the band edges, with BoltzTraP2's limit on the Fermi function's argument (fd._FD_XMAX) set to 60. For the second set, our script finds the mean squared velocity at each energy in bins of 0.005 meV, on up to eight randomly shifted k-meshes.", "BoltzTraP2 interpolated the bands from 205 k-points that symmetry leaves distinct, and misses further points near the edges by about 2 meV. The crystal's lattice planes lie up to 10.2 Å apart, so each k-point near a band edge was put on a line of 16 across the zone, at right angles to those planes. As a check, the sums were repeated with lines of half as many, and with a Fourier series that is smoother from one line to the next, each time with other random shifts. That changes the given tables of Seebeck coefficients and conductivities by 5% or less, with a coefficient's size taken as at least 86 μV/K and at most 500.", "The highest power factor is sought among the dopings of 10¹⁷ to 10²¹ per cm³ that give the coefficient the carriers' own sign, and leave the Fermi level within 0.5 eV of the gap. At 300, 600 and 900 K it is still rising at one of those limits."]}, "run_times": {"this_property": ["r²SCAN+SOC single point with band energies, 2 runs (18 atoms, 48 k-points): 28 s (bands at 28 k-points) and 30 s (bands at 65 k-points) on 16 vCPUs (Intel Xeon).", "r²SCAN+SOC single point with band energies (18 atoms, 48 k-points, bands at 154 k-points): 3.1 min on 16 vCPUs (Intel Xeon).", "BoltzTraP2, band interpolation and Boltzmann transport, 3 runs (18 atoms, 22 bands): from 49 s (105 irreducible k-points) to 54 s (205 irreducible k-points) on 4 vCPUs (Intel Xeon), summing to 2.6 min.", "BoltzTraP2, band interpolation and search for valleys (18 atoms, 22 bands, 57 irreducible k-points): 2 s on 4 vCPUs (AMD EPYC).", "Together these used 76 vCPU-minutes."]}}